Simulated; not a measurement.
{"material": "amorphous SiO₂/largely crystalline HfO₂ with an oxide layer of 75% Pb and 25% Ta", "family": "dipole layers between amorphous silica and largely crystalline hafnia", "design": {"dopant": "Pb", "codopant": "Ta", "share": 25}, "added_cations_1e14_per_cm2": {"Pb": 5.44, "Ta": 1.81}, "method": "Learned potentials made this structure. NEP89 quenched the two films, and PET-MAD relaxed them, and then, with every mass set to 25 u, melted the middle of the stack at 5000 K, held it at 3200 K for 4.5 ps, cooled it to 1400 K in 9 ps and then to 100 K, and relaxed it. r²SCAN at 500 eV (PAW, Γ point, dipole correction) then relaxed it for up to 12 steps, towards 0.12 eV/Å. Atoms tagged 0 stayed where the potentials put them, and those tagged 2 moved as one body. The undoped stacks' and crystalline oxides' values were calculated beforehand in the DFT code, with the same PAW files. A threshold shift is the vacuum step of a blank, which is the same stack with a layer of HfO₂, less this stack's.", "check_against_measurements": "This method missed its check: for six elements, differences between mean shifts were 0.32 V off, where 0.25 was allowed and predicting no change gives 0.44. That supports a large change's direction, and not its size. The other quantities are unchecked. No measured shift was compared for Pb.", "limits": "There is no silicon channel, gate metal or fixed charge, and the layer was put at the interface by hand. The potentials have no explicit long-range electrostatics. PET-MAD's energies favour large dipoles more than r²SCAN's do, so it probably exaggerates differences between layers. The slab's free faces can set its gap. The melt's height is fixed by an assumed volume for each oxide, which the added thickness mostly repeats.", "note": "This is one small glass. Its step scatters from glass to glass by 0.6 to 1.2 V, depending on the layer, so only the mean of many is a prediction. A state's shares are as the DFT code divides it among the atoms, and another division would give other shares.", "zero_of_the_shifts": "The blank only adds HfO₂ to HfO₂, which should shift nothing, yet its vacuum step lies 0.26 ± 0.05 V from that of the stack with no layer, for an unknown cause. So the zero of these shifts is unsure by about that much, and those from the blank were mostly more negative than the measured ones.", "threshold_shift_of_all_cells_V": {"mean": -0.718, "standard_error": 0.073, "cells": 128, "mean_from_the_stack_with_no_layer": -0.453}, "r2SCAN": {"vacuum_step_hafnia_less_silica_eV": 0.791, "slab_gap_eV": 1.926, "highest_filled_state_shares": {"O": 0.95, "Si": 0.0, "Hf": 0.05, "Ta": 0.0, "Pb": 0.0}, "lowest_empty_state_shares": {"O": 0.39, "Si": 0.04, "Hf": 0.0, "Ta": 0.0, "Pb": 0.57}, "threshold_shift_V": -1.818, "largest_force_left_eV_per_angstrom": 0.115, "dopants": {"Pb": {"effective_coordination_number": 3.25, "oxygen_bond_angstrom": 2.323, "share_of_its_oxygens_on_Si": 0.21, "share_of_its_oxygens_on_Hf": 0.74}, "Ta": {"effective_coordination_number": 5.21, "oxygen_bond_angstrom": 1.95, "share_of_its_oxygens_on_Si": 0.18, "share_of_its_oxygens_on_Hf": 0.73}}, "Si_O_Si_bridges": 46, "oxygens_on_one_Si": 5, "O_O_bonds": 0}, "structure_from_the_learned_potentials": {"cell_angstrom": [10.5, 10.5, 30.0], "elements": "O Si O Si O O O O O O Si O Si O O O O Si O Si O O O Si O O Si O O O O Si Si Si O O Si O Si O O O O O O O Si Si Si O Si O Si Si O Si O O O O Si O Si Si O O O O O O Si O O Hf O O O O O O O Hf O O Hf O O Hf Hf Hf Hf O O O O O Hf O O O O O Hf O Hf Hf Hf O Hf O Hf Hf O O O Hf O Hf Hf O O O O Hf O O O O O O Hf O O Hf O O Hf O O Hf Hf O O O O Ta O Pb O O O Pb O Pb O Pb Pb O O Ta Pb O O", "tags": "1000110001011011010110111001100111110001110011100010011110000100000001001121121222111222111222112121122121211221121121122122122221122211211222111111111111111111111", "positions_angstrom": [[0.702, 9.708, 12.679], [8.499, 0.38, 6.633], [6.005, 5.307, 8.225], [9.253, 5.872, 7.168], [7.462, 2.005, 12.177], [6.851, 3.714, 10.223], [2.183, 1.842, 8.413], [8.112, 10.235, 8.076], [0.698, 2.908, 6.493], [5.804, 9.2, 9.518], [9.8, 2.844, 7.34], [9.254, 6.038, 11.024], [0.256, 2.782, 10.008], [5.594, 0.103, 7.606], [1.38, 4.05, 9.916], [8.946, 10.392, 11.681], [1.512, 9.627, 8.082], [6.23, 8.518, 10.921], [10.091, 1.973, 8.676], [9.057, 7.274, 10.016], [4.208, 4.137, 9.763], [7.318, 10.379, 5.621], [6.959, 0.91, 9.993], [2.839, 4.433, 10.631], [6.47, 9.784, 11.972], [7.854, 5.862, 6.335], [1.434, 7.113, 6.318], [7.395, 6.701, 13.394], [2.851, 8.416, 10.037], [1.994, 0.681, 6.053], [9.397, 4.352, 7.706], [2.204, 9.813, 13.288], [9.921, 9.087, 11.912], [1.867, 2.234, 12.42], [10.056, 5.599, 13.53], [5.028, 7.535, 11.371], [5.011, 2.874, 6.418], [5.503, 6.865, 6.117], [4.252, 7.87, 6.125], [7.583, 7.797, 10.486], [2.965, 8.512, 12.582], [2.454, 9.884, 14.85], [9.069, 6.907, 8.431], [4.816, 9.271, 5.409], [10.134, 8.461, 10.39], [2.88, 6.005, 11.171], [7.943, 3.414, 11.431], [2.5, 8.381, 8.474], [2.096, 2.129, 6.809], [8.59, 2.023, 6.61], [3.396, 7.559, 11.343], [5.71, 4.23, 5.837], [5.738, 3.947, 9.101], [8.776, 6.189, 12.634], [9.424, 3.227, 10.798], [7.48, 0.53, 11.51], [0.691, 2.0, 19.517], [1.685, 7.072, 7.938], [0.053, 6.23, 6.2], [9.991, 10.393, 6.327], [1.025, 9.971, 6.552], [2.96, 3.344, 11.863], [6.66, 10.376, 8.788], [6.28, 5.552, 6.624], [3.852, 8.416, 7.592], [5.303, 1.534, 5.536], [3.381, 3.003, 6.384], [5.571, 2.79, 7.962], [1.128, 8.597, 5.724], [1.061, 1.759, 11.031], [5.718, 0.02, 5.983], [2.946, 6.941, 5.633], [8.228, 2.165, 20.468], [9.886, 5.949, 20.317], [6.336, 9.033, 22.771], [4.81, 5.092, 20.704], [9.324, 10.391, 18.616], [6.334, 3.787, 22.772], [1.033, 2.924, 13.598], [8.086, 3.46, 24.583], [8.086, 8.712, 24.584], [4.584, 4.901, 23.066], [8.15, 5.108, 20.978], [1.145, 6.057, 18.9], [7.835, 9.044, 18.976], [9.835, 9.035, 22.767], [1.092, 1.018, 24.531], [8.084, 10.15, 23.058], [1.973, 6.139, 17.109], [2.65, 1.029, 20.328], [8.69, 4.411, 17.114], [9.838, 1.06, 22.576], [4.586, 1.018, 24.53], [2.832, 3.788, 22.773], [3.077, 3.002, 19.942], [7.337, 5.525, 16.219], [4.586, 10.148, 23.058], [4.498, 0.078, 20.852], [1.083, 3.458, 24.591], [6.09, 7.867, 19.574], [4.006, 6.015, 17.783], [6.335, 6.311, 22.581], [2.834, 7.564, 24.162], [8.779, 7.474, 19.783], [2.834, 2.312, 24.158], [5.854, 6.938, 17.283], [9.835, 2.314, 24.159], [9.335, 7.894, 12.795], [9.733, 0.878, 20.356], [1.081, 8.712, 24.585], [1.085, 4.899, 23.065], [1.286, 3.875, 19.295], [2.711, 10.428, 18.644], [2.838, 1.065, 22.57], [5.489, 7.223, 15.33], [4.513, 4.191, 18.797], [4.581, 3.458, 24.586], [6.507, 6.107, 20.446], [3.144, 9.663, 16.818], [9.838, 3.784, 22.772], [8.078, 1.022, 24.528], [1.064, 10.422, 20.977], [1.091, 6.271, 24.534], [1.084, 10.151, 23.057], [7.963, 10.132, 20.891], [2.84, 6.314, 22.578], [2.834, 9.039, 22.776], [9.835, 6.31, 22.581], [8.087, 6.27, 24.536], [5.604, 2.486, 19.213], [6.514, 1.226, 20.486], [6.333, 1.061, 22.572], [4.586, 8.708, 24.584], [6.336, 7.562, 24.163], [7.85, 2.605, 17.418], [4.371, 0.907, 16.652], [9.835, 7.567, 24.16], [2.144, 5.105, 15.165], [0.954, 4.785, 21.02], [6.333, 2.313, 24.156], [8.087, 4.9, 23.063], [4.585, 6.268, 24.54], [7.484, 8.225, 17.189], [5.188, 3.373, 16.895], [4.634, 8.643, 17.523], [0.395, 4.53, 14.769], [10.459, 5.542, 16.382], [3.367, 2.862, 15.762], [6.515, 0.212, 18.678], [1.973, 8.056, 16.918], [6.393, 5.297, 18.612], [3.812, 8.443, 19.759], [2.685, 0.836, 12.728], [3.3, 0.835, 9.853], [2.505, 3.97, 17.656], [9.214, 0.962, 16.451], [6.069, 5.236, 14.35], [7.968, 4.554, 12.544], [9.691, 3.31, 15.648], [6.075, 1.581, 17.307], [7.229, 8.587, 14.811], [7.016, 0.654, 15.967], [9.69, 4.472, 18.882]]}, "structure_after_r2SCAN": {"cell_angstrom": [10.5, 10.5, 30.0], "elements": "O Si O Si O O O O O O Si O Si O O O O Si O Si O O O Si O O Si O O O O Si Si Si O O Si O Si O O O O O O O Si Si Si O Si O Si Si O Si O O O O Si O Si Si O O O O O O Si O O Hf O O O O O O O Hf O O Hf O O Hf Hf Hf Hf O O O O O Hf O O O O O Hf O Hf Hf Hf O Hf O Hf Hf O O O Hf O Hf Hf O O O O Hf O O O O O O Hf O O Hf O O Hf O O Hf Hf O O O O Ta O Pb O O O Pb O Pb O Pb Pb O O Ta Pb O O", "tags": "1000110001011011010110111001100111110001110011100010011110000100000001001121121222111222111222112121122121211221121121122122122221122211211222111111111111111111111", "positions_angstrom": [[0.651, 9.575, 12.647], [8.499, 0.38, 6.633], [6.005, 5.307, 8.225], [9.253, 5.872, 7.168], [7.396, 1.909, 12.179], [6.864, 3.672, 10.204], [2.183, 1.842, 8.413], [8.112, 10.235, 8.076], [0.698, 2.908, 6.493], [5.827, 9.152, 9.46], [9.8, 2.844, 7.34], [9.204, 5.926, 11.007], [0.267, 2.678, 10.021], [5.594, 0.103, 7.606], [1.362, 3.959, 9.953], [8.881, 10.28, 11.705], [1.512, 9.627, 8.082], [6.198, 8.442, 10.867], [10.091, 1.973, 8.676], [9.026, 7.188, 10.036], [4.211, 4.068, 9.772], [7.318, 10.379, 5.621], [6.94, 0.876, 10.006], [2.832, 4.307, 10.653], [6.388, 9.705, 11.922], [7.854, 5.862, 6.335], [1.434, 7.113, 6.318], [7.306, 6.465, 13.318], [2.838, 8.332, 10.032], [1.994, 0.681, 6.053], [9.397, 4.352, 7.706], [2.146, 9.612, 13.256], [9.844, 8.966, 11.937], [1.835, 2.0, 12.365], [10.051, 5.462, 13.515], [5.002, 7.446, 11.288], [5.011, 2.874, 6.418], [5.503, 6.865, 6.117], [4.252, 7.87, 6.125], [7.546, 7.712, 10.457], [2.923, 8.322, 12.573], [2.336, 9.621, 14.818], [9.069, 6.907, 8.431], [4.816, 9.271, 5.409], [10.095, 8.369, 10.413], [2.871, 5.875, 11.172], [7.942, 3.28, 11.416], [2.5, 8.381, 8.474], [2.096, 2.129, 6.809], [8.59, 2.023, 6.61], [3.375, 7.433, 11.313], [5.71, 4.23, 5.837], [5.738, 3.947, 9.101], [8.759, 6.053, 12.652], [9.426, 3.049, 10.818], [7.428, 0.434, 11.528], [0.677, 1.14, 19.3], [1.685, 7.072, 7.938], [0.053, 6.23, 6.2], [9.991, 10.393, 6.327], [1.025, 9.971, 6.552], [2.953, 3.118, 11.8], [6.66, 10.376, 8.788], [6.28, 5.552, 6.624], [3.852, 8.416, 7.592], [5.303, 1.534, 5.536], [3.381, 3.003, 6.384], [5.571, 2.79, 7.962], [1.128, 8.597, 5.724], [1.096, 1.57, 10.924], [5.718, 0.02, 5.983], [2.946, 6.941, 5.633], [8.246, 1.26, 20.242], [9.93, 5.134, 20.116], [6.355, 8.111, 22.528], [4.894, 4.231, 20.44], [9.334, 9.543, 18.359], [6.352, 2.864, 22.53], [0.886, 2.606, 13.458], [8.105, 2.538, 24.34], [8.104, 7.79, 24.341], [4.602, 3.979, 22.823], [8.194, 4.241, 20.742], [1.15, 5.312, 18.78], [7.84, 8.207, 18.693], [9.853, 8.113, 22.525], [1.111, 0.096, 24.288], [8.103, 9.227, 22.815], [1.985, 5.445, 17.002], [2.659, 0.195, 20.137], [8.488, 3.803, 17.024], [9.856, 0.138, 22.334], [4.605, 0.096, 24.287], [2.851, 2.866, 22.53], [3.074, 2.156, 19.692], [7.19, 4.859, 15.91], [4.605, 9.226, 22.816], [4.509, -0.791, 20.595], [1.102, 2.536, 24.348], [6.1, 7.023, 19.329], [4.006, 5.243, 17.716], [6.354, 5.389, 22.338], [2.853, 6.642, 23.92], [8.723, 6.559, 19.449], [2.853, 1.389, 23.915], [5.808, 6.144, 17.063], [9.854, 1.392, 23.916], [9.25, 7.769, 12.799], [9.754, -0.022, 20.137], [1.099, 7.789, 24.342], [1.104, 3.977, 22.822], [1.233, 3.017, 19.053], [2.71, 9.72, 18.401], [2.856, 0.142, 22.328], [5.182, 6.486, 15.187], [4.49, 3.344, 18.622], [4.599, 2.536, 24.344], [6.592, 5.268, 20.196], [3.171, 8.966, 16.658], [9.857, 2.861, 22.529], [8.097, 0.099, 24.285], [1.086, 9.528, 20.725], [1.11, 5.349, 24.292], [1.102, 9.228, 22.815], [7.968, 9.222, 20.626], [2.858, 5.392, 22.336], [2.852, 8.117, 22.533], [9.853, 5.388, 22.338], [8.105, 5.348, 24.293], [5.619, 1.651, 19.005], [6.532, 0.351, 20.26], [6.352, 0.139, 22.329], [4.605, 7.786, 24.341], [6.354, 6.64, 23.92], [7.823, 1.948, 17.294], [4.505, 0.11, 16.331], [9.854, 6.644, 23.917], [2.014, 4.486, 15.097], [0.945, 3.867, 20.784], [6.352, 1.391, 23.913], [8.105, 3.978, 22.82], [4.604, 5.346, 24.297], [7.378, 7.508, 16.876], [5.158, 2.6, 16.716], [4.636, 7.904, 17.365], [0.199, 4.171, 14.705], [10.334, 5.037, 16.354], [3.317, 2.129, 15.581], [6.552, -0.588, 18.417], [2.028, 7.339, 16.655], [6.552, 4.471, 18.332], [3.827, 7.569, 19.552], [2.679, 0.611, 12.661], [3.351, 0.886, 9.87], [2.479, 3.214, 17.447], [9.336, 0.424, 16.368], [6.01, 4.74, 14.031], [8.037, 4.375, 12.546], [9.484, 2.873, 15.438], [6.121, 0.836, 17.114], [6.657, 8.212, 14.729], [7.216, 0.014, 15.797], [9.721, 3.658, 18.661]]}, "run_times": ["melt and quench of 2 cells with the learned potential PET-MAD, 64 runs (163 atoms): 2,686 to 6,185 s each on 4 vCPUs (AMD EPYC).", "r²SCAN relaxation, 128 runs (163 atoms): 104 to 767 s each on 16 vCPUs (AMD EPYC, Intel Xeon).", "HSE06 single point, 4 runs (163 atoms): 394 to 766 s each on 16 vCPUs (AMD EPYC, Intel Xeon)."]}